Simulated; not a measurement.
{"subject": "Diffusion of one Al adatom on Rh(111)", "series": ["Adatoms on Rh(111), in which the adatom changes", "Al adatoms on metals' close-packed faces, in which the substrate's metal changes"], "substrate": "The cell has Rh₆₄ and one adatom, in 10.69 × 10.69 Å at 60°, and is 22.1 Å high. It was cut from the fcc crystal (a = 3.780 Å in PBEsol), with close-packed rows along x, and its lowest 32 atoms are held. The clean slab was relaxed in each semilocal method, also from one random shake, which found nothing lower by over 0.02 eV. No other reconstruction was tried, whatever the real face does.", "method": {"PBEsol": "Plane-wave PAW in the DFT code, with a cutoff of 420 eV (the middle of a smooth one), 3 × 3 k-points centred on Γ, Gaussian smearing of 0.15 eV extrapolated to zero, and a dipole correction. Sites and saddles were run without spin, unless a test of each found a lower magnetic state. Each site and saddle is converged to 0.03 eV/Å on DFT's own forces, and each saddle's DFT curvature along its path is negative or nearly zero, unless a doubt says otherwise. Forces had an SCF tolerance of 1e-6 eV an atom, which is looser than the default. Each energy had the default, and the program's search for lower electronic states. In a magnetic slab that search keeps the order of the slab's moments.", "r²SCAN+rVV10": "Converged in the same way at its own lattice constant (+0.2%), with a cutoff of 450 eV. Its points began at PBEsol's, and it had no search of its own for other sites or paths.", "RPBE": "Converged in the same way at its own lattice constant (+1.9%), with a cutoff of 420 eV. Its points began at PBEsol's, and it had no search of its own for other sites or paths.", "search": "The learned potential PET-MAD-S v1.6.0, corrected to this case's 10 PBEsol points, proposed the structures. From 6 unlike places it found 2 sites and traced 2 paths between sites, and 4 exchanges with one surface atom, of which DFT followed the lowest if it came within about 0.6 eV of the hops. Every energy here is DFT's, but which sites a saddle joins, and the stability of each point in other directions, rest on that corrected potential. An exchange that DFT didn't follow can still end far below the adatom's lowest site.", "left_out": "The energies have no zero-point or thermal part, and no spin–orbit coupling. The cell is neutral, and the surface has no defects but those named."}, "known_errors": ["Against 87 measured barriers on flat faces, mostly of metals, r²SCAN+rVV10's median error is 26% (0.08 eV), more often too high than too low, which misses our mark of 20%. Between cases that share an adatom or a substrate and differ by over 0.1 eV, it has the right order in 169 of 186 pairs, with a mean error of 47% of the mean difference. The measurements have errors too, and those of different laboratories sometimes differ severalfold. On the 67 that all three have, the median errors are 25% in r²SCAN+rVV10, 26% in PBEsol and 19% in RPBE.", "Against 26 measured adsorption energies of metal atoms, nearly all on metals, r²SCAN+rVV10's median error is 26% (0.53 eV; always guessing the measured median gives 15%), and it binds too strongly in 21. That misses our mark of 10%.", "A harder search from other starts, begun on another potential, was made for 24 random cases of this sort. It changed none of 31 barriers by over 0.03 eV, and 2 more had a value in only one of the searches. Rearranged structures are only met by chance, and it met one over 0.1 eV below the usual search's lowest in 1 of those cases. In one its lowest site was 1.6 eV (20%) higher.", "In 15 random cases on flat metals, two more layers with a finer k-mesh and more vacuum changed barriers by a mean of 0.01 eV (2% of their mean size) and at most 0.03 eV, and adsorption energies by a mean of 0.04 eV (1% or less of their mean size) and at most 0.14 eV. In 1 case the larger cell gave no barrier. In one more the two cells' lowest sites were unlike structures, 2.8 eV apart.", "In 11 random cases on flat metals, a wider cell changed barriers by a mean of 0.01 eV (3% of their mean size) and at most 0.07 eV, and adsorption energies by a mean of 0.04 eV (1% of their mean size) and at most 0.11 eV. In one more the two cells' lowest sites were unlike structures, 1.1 eV apart."], "meanings": "An adsorption energy is from the clean slab and the free atom, and is negative where the atom binds. A barrier for hopping is the highest saddle on the lowest route that was found from the adatom's lowest site to a copy of it, less that site's energy. A structure counts as rearranged, and not as a site, if an atom of the slab has left its place, or if the adatom lies over 2 Å below where it would touch the slab from above (by covalent radii).", "doubts": ["Some of these results are doubtful; see the notes after them."], "energies_eV": {"barrier for hopping, in the easiest direction": {"PBEsol": 0.205, "r²SCAN+rVV10": 0.212, "RPBE": 0.188}, "adsorption energy": {"PBEsol": -4.751, "r²SCAN+rVV10": -4.746, "RPBE": -3.955}}, "agreement_between_methods": ["The barrier for hopping spans 0.024 eV among these 3 methods, or 12% of their mean size.", "The adsorption energy spans 0.796 eV among these 3 methods, or 18% of their mean size.", "They agree on the sign of each energy that more than one of them gives."], "rates_per_second": {"about": "At 25, 100, 250 and 400 °C, for crossing one copy of that saddle from the site that its barrier counts from, by transition-state theory with no tunnelling or recrossing. Every method takes PBEsol's prefactors, which treat the adatom alone, on a held slab, as a quantum harmonic oscillator. The prefactors haven't been checked against measurements, and an error of 0.1 eV in a barrier changes a rate 49-fold at 25 °C and 5.6-fold at 400 °C.", "hopping, in the easiest direction": {"prefactor": "4.1e12, 4.1e12, 4.1e12, 4.1e12 (from vibrations of 5.2, 5.2 and 9.4 THz at the site, and 6.7 and 9.4 THz across the saddle)", "PBEsol": "1.4e9, 7.0e9, 4.4e10, 1.2e11", "r²SCAN+rVV10": "1.1e9, 5.7e9, 3.7e10, 1.1e11", "RPBE": "2.8e9, 1.2e10, 6.4e10, 1.6e11", "fastest_over_slowest": "2.5, 2.1, 1.7, 1.5"}}, "routes_in_PBEsol": {"barrier for hopping, in the easiest direction": "Routes of this height span the whole plane. On the corrected potential one of them has 2 moves, of 1.5 and 1.5 Å, and advances by (-2.7, 0.0) Å."}, "sites_and_saddles_in_PBEsol": {"lowest site": {"place": "an hcp hollow (above an atom of the second layer)", "nearest_neighbours_A": "3 Rh at 2.40", "height_over_the_clean_slab's_outermost_atom_A": 1.8, "most_displaced_atom_of_the_slab": "Rh, by 0.09 Å", "adatom's_Bader_charge_e": 1.24, "adatom's_Hirshfeld_moment_muB": 0.0, "change_in_the_work_function_eV": -0.44, "atoms_around_the_adatom_A": "Al 0.00 0.00 0.00; Rh 0.00 -1.62 -1.77; Rh 1.41 0.81 -1.77; Rh -1.41 0.81 -1.77; Rh 2.69 -1.55 -1.80; Rh -2.69 -1.55 -1.80; Rh 0.00 3.10 -1.80; Rh 0.00 0.00 -3.94"}, "saddle of the hop": {"energy_over_the_lowest_site_eV": 0.205, "place": "a bridge", "nearest_neighbours_A": "2 Rh at 2.34", "height_over_the_clean_slab's_outermost_atom_A": 1.87, "most_displaced_atom_of_the_slab": "Rh, by 0.09 Å", "adatom's_Bader_charge_e": 1.15, "adatom's_Hirshfeld_moment_muB": 0.0, "change_in_the_work_function_eV": -0.45, "adatom's_rough_share_of_the_motion_along_the_path": 0.95, "atoms_around_the_adatom_A": "Al 0.00 0.00 0.00; Rh -0.78 -1.20 -1.85; Rh 0.65 1.27 -1.85; Rh 1.92 -1.11 -1.80; Rh -2.07 1.20 -1.81; Rh 0.60 -3.45 -1.86; Rh 3.29 1.20 -1.86; Rh -3.43 -1.12 -1.87; Rh -0.74 3.53 -1.87; Rh -0.74 0.43 -4.00"}, "other site 1": {"energy_over_the_lowest_site_eV": 0.09, "place": "an fcc hollow (above no atom of the second layer)", "nearest_neighbours_A": "3 Rh at 2.41", "height_over_the_clean_slab's_outermost_atom_A": 1.86, "most_displaced_atom_of_the_slab": "Rh, by 0.07 Å", "adatom's_Bader_charge_e": 1.21, "adatom's_Hirshfeld_moment_muB": 0.0, "change_in_the_work_function_eV": -0.45, "atoms_around_the_adatom_A": "Al 0.00 0.00 0.00; Rh -1.38 -0.80 -1.81; Rh 0.00 1.59 -1.81; Rh 1.38 -0.80 -1.81; Rh -2.69 1.55 -1.84; Rh 0.00 -3.10 -1.84; Rh 2.69 1.55 -1.84"}}, "clean_surface": {"work_function_eV": {"PBEsol": 5.29, "r²SCAN+rVV10": 5.21, "RPBE": 4.95}, "top_layer's_d_band_centre_from_the_Fermi_level_eV": {"PBEsol": {"Rh": -1.87}}, "largest_Hirshfeld_moment_of_an_atom_muB": {"PBEsol": 0.0, "r²SCAN+rVV10": 0.5, "RPBE": 0.0}}, "free_atom": {"moment_muB": {"PBEsol": 1.0, "r²SCAN+rVV10": 1.0, "RPBE": 1.0}}, "notes_on_the_results": {"doubts": ["The clean slab is magnetic in r²SCAN+rVV10 (up to 0.50 μB on an atom), but not in PBEsol and RPBE. That magnetism may be an error of the functional, which its values then carry."]}, "run_times": ["r²SCAN+rVV10 relaxation of a bulk metal in the DFT code (1 atoms): 9 s on 8 vCPUs (AMD EPYC).", "r²SCAN+rVV10 relaxation of a clean slab (64 atoms): 1,197 s on 16 vCPUs (AMD EPYC).", "PBEsol relaxation of a bulk metal in the DFT code (1 atoms): 8 s on 8 vCPUs (AMD EPYC).", "PBEsol relaxation of a clean slab, 2 runs (64 atoms): 31 to 162 s each on 16 vCPUs (AMD EPYC).", "search for sites and paths on the learned potential PET-MAD-S v1.6.0 (65 atoms): 220 s on 8 vCPUs (Intel Xeon).", "PBEsol single points that steer the search in the DFT code (65 atoms): 177 s on 16 vCPUs (Intel Xeon).", "search for sites and paths on the learned potential PET-MAD-S v1.6.0, corrected to the DFT points so far, 2 runs (65 atoms): 184 to 222 s each on 8 vCPUs (AMD EPYC).", "PBEsol points that settle a minimum, and its search for lower states, in the DFT code, 2 runs (65 atoms): 205 to 244 s each on 16 vCPUs (AMD EPYC).", "PBEsol points that settle a saddle, and its search for lower states, in the DFT code (65 atoms): 610 s on 16 vCPUs (Intel Xeon).", "PBEsol single point of a clean slab, with the search for lower states, in the DFT code (64 atoms): 168 s on 16 vCPUs (AMD EPYC).", "PBEsol states of a free atom in the DFT code (1 atoms): 65 s on 8 vCPUs (AMD EPYC).", "PBEsol single points for the adatom's vibrations in the DFT code, 2 runs (65 atoms): 148 to 174 s each on 16 vCPUs (AMD EPYC, AMD EPYC 9755).", "r²SCAN+rVV10 single point of a clean slab, with the search for lower states, in the DFT code (64 atoms): 282 s on 16 vCPUs (AMD EPYC).", "r²SCAN+rVV10 states of a free atom in the DFT code (1 atoms): 222 s on 8 vCPUs (AMD EPYC).", "r²SCAN+rVV10 points that settle a minimum, and its search for lower states, in the DFT code, 2 runs (65 atoms): 289 to 641 s each on 16 vCPUs (AMD EPYC).", "r²SCAN+rVV10 points that settle a saddle, and its search for lower states, in the DFT code (65 atoms): 448 s on 16 vCPUs (AMD EPYC).", "RPBE relaxation of a bulk metal in the DFT code (1 atoms): 8 s on 8 vCPUs (AMD EPYC).", "RPBE relaxation of a clean slab, 2 runs (64 atoms): 42 to 255 s each on 16 vCPUs (AMD EPYC).", "RPBE single point of a clean slab, with the search for lower states, in the DFT code (64 atoms): 211 s on 16 vCPUs (AMD EPYC).", "RPBE states of a free atom in the DFT code (1 atoms): 41 s on 8 vCPUs (AMD EPYC).", "RPBE points that settle a minimum, and its search for lower states, in the DFT code, 2 runs (65 atoms): 215 to 247 s each on 16 vCPUs (AMD EPYC).", "RPBE points that settle a saddle, and its search for lower states, in the DFT code (65 atoms): 341 s on 16 vCPUs (AMD EPYC)."]}